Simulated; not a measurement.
{"formula": "BiMnSbO6", "space_group": "P-31c", "property": "band gap and magnetic moments under pressure", "method": {"name": "r²SCAN+U (U = 1.7 eV on Mn), from cells of slightly less and more volume with the shape and atoms relaxed, at 0 K", "program": "dft", "known_error": "In our tests of r²SCAN on nine mostly stiff crystals without moments, the gap's dE/d ln V was on average 1.0 eV from the measured one and its dE/dP 7 meV per GPa, though a soft crystal's error per GPa can be many times that, and those tests say nothing of a magnet's slopes."}, "notes": ["The slopes leave out spin–orbit coupling, which can change them.", "The remaining notes are on the crystal's structure and ground state.", "In our tests on oxides, the gap in r²SCAN with a U missed measured ones by 0.5 eV on average, and was about as often too wide as too narrow.", "With spin–orbit coupling a gap in r²SCAN+U is usually too narrow, so it needn't be nearer the real one than the gap without.", "r²SCAN+U can choose the wrong magnetic order, or give one to a crystal that really has none."], "caution": "The crystal's structure or ground state is in some doubt; see the notes after the results.", "values": {"gap_slope_with_pressure_meV_per_GPa": -8.7, "gap_slope_with_log_volume_eV": 1.3, "least_direct_gap_slope_with_log_volume_eV": 1.41, "log_moment_slope_with_log_volume": 0.35, "hydrostatic_bulk_modulus_GPa": 149}, "structure": {"cell": {"a": 5.138, "c": 9.971}, "sites": [["Bi", "2b", 0, 0, 0], ["Mn", "2c", "1/3", "2/3", 0.25], ["Sb", "2d", "2/3", "1/3", 0.25], ["O", "12i", 0.0112, 0.3765, 0.1426]], "relaxed_in": "r²SCAN+U (U = 1.7 eV on Mn)", "starting_structure": "a guess, made by putting other elements into another crystal's structure, and relaxing or resizing it with learned potentials"}, "ground_state": {"method": "r²SCAN+U", "program": "dft", "energy_above_hull_meV_per_atom": 0, "band_gap_eV": 1.65, "band_gap_with_spin_orbit_eV": 1.5, "magnetic_order": "antiferromagnetic"}, "notes_on_the_results": {"notes": ["With 2% less and more volume (steps of 0.02 in ln V), and the shape and atoms relaxed, in the same magnetic order, the pressure changes by +3.12 and −2.86 GPa, which is a bulk modulus of 149 GPa. Each 1% of volume changes a by 0.22% and c by 0.57%.", "The r²SCAN+U gap changes by −27 meV when squeezed and by +25 meV when stretched, so dE/d ln V is 1.30 eV and dE/dP is −8.7 meV per GPa.", "The least direct gap changes by −29 meV when squeezed and by +27 meV when stretched, so its dE/d ln V is 1.41 eV and its dE/dP is −9.4 meV per GPa.", "The integral of the spin density's size, which is 0.38 μB per atom, changes by −0.69% when squeezed and by +0.72% when stretched, so d ln m/d ln V is 0.35.", "The remaining notes are on the crystal's structure and ground state.", "The ground state's band edges weren't searched for again with spin–orbit coupling, so its gap with that may be too wide."]}, "run_times": {"this_property": ["r²SCAN+U relaxation in a fixed cell, 7 runs (36 atoms, 90 k-points, spin-polarised): from 43 s (2 steps) to 89 s (5 steps) on 16 vCPUs (AMD EPYC), summing to 8.6 min.", "r²SCAN+U single point with band energies, 3 runs (36 atoms, 90 k-points, bands at 63 k-points, spin-polarised): 56 to 60 s each on 16 vCPUs (AMD EPYC), summing to 2.9 min.", "Together these used 3.1 vCPU-hours."]}}